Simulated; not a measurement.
{"formula": "Hf2Al4C5", "space_group": "R-3m", "property": "surface energy and work function", "of": {"face": "(0 0 0 1)", "termination": "Al, with C at 0.33 Å beneath it as cut"}, "method": {"name": "r²SCAN on a slab", "program": "dft", "known_error": "In our r²SCAN tests, work functions were 0.2 eV too low on average and up to 0.7 (37 faces of 16 crystals), and five elements' mean surface energies within 21% of measurement; compounds' are untested."}, "notes": ["The surface stress is rough: in our test on one face of a metal, it went from 0.8 to 1.9 N/m with the mesh and the thickness.", "The cut breaks 21.0 Al–C (2.17 Å) bonds per nm², for the two new faces together.", "The slab is bare and stoichiometric. A learned potential (PET-OMat) chose its cut and starting positions, from which r²SCAN relaxed it. A reconstruction may have been missed, and no other thickness was tried.", "The values leave out spin–orbit coupling."], "structure": {"cell": {"a": 3.32, "c": 40.822}, "sites": [["Hf", "6c", 0, 0, 0.366], ["Al", "6c", 0, 0, 0.0887], ["Al", "6c", 0, 0, 0.1892], ["C", "3a", 0, 0, 0], ["C", "6c", 0, 0, 0.136], ["C", "6c", 0, 0, 0.2671]], "relaxed_in": "r²SCAN", "starting_structure": "a calculated one from the Materials Project", "slab": {"atoms": 11, "thickness_A": 13.6, "surface_cell": {"a": 3.32, "b": 3.32, "gamma": 120.0}}}, "values": {"surface_energy_J_per_m2": 1.17, "work_function_eV": 4.14, "tensile_surface_stress_averaged_over_directions_N_per_m": 2.5, "outer_atoms_move_out_from_slab_middle_A": {"Al": -0.09}}, "ground_state": {"method": "r²SCAN", "program": "dft", "energy_above_hull_meV_per_atom": 19, "magnetic_order": "none"}, "run_times": {"this_property": ["The learned potential PET-OMat, first guess at the structure, which DFT may not use (11 atoms): 10 s on 4 vCPUs (Intel Xeon).", "The learned potential PET-OMat, screening and relaxations of candidate slabs, 3 runs (at most 112 atoms): from 71 s (1 face) to 4.4 min (13 faces) on 16 vCPUs (AMD EPYC), summing to 8.3 min.", "r²SCAN relaxation in a fixed cell, 4 runs (cell with vacuum): from 8 s (11 atoms, 121 k-points, 3 steps) to 3.1 min (88 atoms, 18 k-points, 7 steps) on 16 vCPUs (AMD EPYC), summing to 5.8 min.", "r²SCAN single point (11 atoms, 289 k-points, cell with vacuum): 15 s on 4 vCPUs (AMD EPYC).", "r²SCAN single point, 7 runs: from 18 s (11 atoms, 1,445 k-points) to 3.4 min (88 atoms, 36 k-points, cell with vacuum) on 16 vCPUs (AMD EPYC), summing to 8.5 min.", "Together these used 6.0 vCPU-hours.", "These runs were for 4 cuts of its faces together."]}}